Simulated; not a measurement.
{"formula": "Ni2Si3", "space_group": "P6_3/mmc", "property": "optical response and colour of a metal", "method": {"name": "r²SCAN", "program": "dft", "known_error": "In our tests on 21 metals, its reflectance near 633 nm missed the measured one by 4 percentage points in the median, but by 19 to 28 in copper, TiN and AuAl₂, and in an earlier test by 38 in VN."}, "notes": ["The spectrum is that of independent particles, without local fields or spin–orbit coupling. The free electrons' damping isn't calculated, but taken as 0.1 eV. The transitions between bands are smeared by 0.1 eV, and their lifetimes, which would smooth peaks and dips, are left out.", "A reflectance is a flat surface's at normal incidence, and the colour is that of its mirror reflection in daylight. They and ε are means over polarisations. The film is free-standing and has that mean ε, and the sunlight is AM1.5G. The sphere is far smaller than the wavelength, and a value for a range is a mean over photon energy. The dip is the lowest clear local minimum from 390 to 750 nm, and its place is only rough.", "The lowest plasmon is taken as the first energy at which ε₁ rises through zero with an ε₂ under 2, or under 5 if that zero is sharp. The strongest peak of energy loss can lie far higher. Over 8 eV ε₁ often grazes zero, so the plasmon can be many eV wide, and another zero could have counted. Its energy hasn't been tested against measurement."], "values": {"unscreened_plasma_energy_of_free_electrons_eV": 6.41, "least_unscreened_plasma_energy_over_polarisations_eV": 5.26, "polarisation_of_plasmon_and_onset": "across c", "lowest_plasmon_eV": 20.0, "interband_onset_eV": null, "reflectance_percent": {"450 nm": 49, "550 nm": 39, "633 nm": 42, "650 nm": 43}, "permittivity_at_633_nm": {"ε1": 1.7, "ε2": 12}, "dip_in_reflectance": {"wavelength_nm": 570, "reflectance_percent": 39}, "interband_ε2": {"0.5 eV": 48, "0.75 eV": 25, "1 eV": 13, "1.25 eV": 12, "1.5 eV": 10, "2 eV": 11, "3 eV": 20, "5 eV": 13}, "colour_CIELAB": {"L*": 70, "a*": 5, "b*": -9, "C*": 10}, "sunlight_absorbed_by_an_opaque_piece_percent": 41, "daylight_through_a_10_nm_film_percent": 35, "width_of_hyperbolic_range_eV": 0.0, "absorption_of_a_small_sphere_in_water_um2_per_um3": {"400 to 700 nm": 13, "700 to 1350 nm": 8.2}, "mean_interband_ε2_from_800_to_2500_nm": 20}, "structure": {"cell": {"a": 3.656, "c": 11.077}, "sites": [["Ni", "4f", "1/3", "2/3", 0.1431], ["Si", "2b", 0, 0, 0.25], ["Si", "4f", "1/3", "2/3", 0.5643]], "relaxed_in": "r²SCAN", "starting_structure": "a calculated one from the Alexandria database"}, "ground_state": {"method": "r²SCAN", "program": "dft", "energy_above_hull_meV_per_atom": 15, "magnetic_order": "none"}, "notes_on_the_results": {"notes": ["The free electrons' plasma energy is 6.41 eV (6.9 across c and 5.3 along c). The plasmon is given for light polarised across c, where the crystal conducts best. That polarisation's ε₁ first rises through zero at 1.81 eV, but with an ε₂ of 12 that is too damped to count as a plasmon. The lowest zero that is sharp, or has little loss, is the plasmon at 20.00 eV.", "Up to 8 eV, the mean ε₂ of the transitions between bands has local peaks of 20 at 3.0 eV and 14 at 4.9 eV. For light polarised across c, the ε₂ of the transitions between bands is already over 1 at 0.3 eV, the lowest energy that is looked at, so no onset is given. A clear window, in which it stays under 1 just above the plasmon, is looked for only where the plasmon lies under 5 eV.", "At 633 nm, depending on the polarisation, it reflects 43% across c and 39% along c, a contrast of 4 points.", "Between 0.5 and 5 eV, a small sphere of it in water absorbs with its most prominent peak at 4.17 eV, where its cross-section for each volume is 45 μm² per μm³ and ε is −1.7 + 8.2i for the polarisation that absorbs most. The sphere's plasmon needs ε₁ near −3.5 and a small ε₂.", "From 3.10 eV to 3.57 eV, ε₁ is negative for one polarisation and positive for another, and that is the widest of several such stretches. But to count as hyperbolic it has to be larger in size than ε₂ in both, and no such range is 0.05 eV wide. Within that stretch it comes nearest at 3.41 eV, where ε is −3.4 + 17i across c and 4.3 + 21i along c."]}, "run_times": {"this_property": ["r²SCAN single point with independent-particle optics (10 atoms, 576 k-points, 61 empty bands): 9.4 min on 4 vCPUs (AMD EPYC)."]}}